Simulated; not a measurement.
{"formula": "MnIr5Al6", "space_group": "Cmmm", "property": "orbital make-up of the electronic states", "method": {"name": "r²SCAN, with Löwdin's projections of the states", "program": "our DFT code", "known_error": "In our tests on 61 crystals, our DFT code and VASP agreed within 0.05 eV on a centre and 1 point on a share nine times in ten, but another choice of orbitals often changes a share by 10 to 60% of itself, and typically moves a centre by 0.1 eV, or by 0.3 for an early metal's d and 0.7 for a metal's p."}, "notes": ["Our DFT code projects the states on free atoms' orbitals, made orthogonal by Löwdin's method, and our own script averages over energy, so counts and shares are approximate.", "A shell's centre is the mean energy of the middle 80% of its filled states, over all its element's atoms, and its marks are the means around their 10% and 90% points. Its count includes its share of the bonds, so a formally empty shell has one too.", "Energies are from the Fermi level, and states are counted down to −12 eV, or −17 for Al 3p. A shell may have gaps between its marks, so its centre is a mean and needn't be a level. Weight in a distant band can pull a mark far out, and the centre too.", "Densities of states are of both spins, and are converged to about 5%, except beside narrow peaks and in dips. Those at the Fermi level are averaged over about 0.1 eV, so beside a steep edge they take in its tail.", "The rest of the states lies in shells that aren't named, such as most elements' outer s, or in no orbital, as between the atoms. Most metals' empty p shells aren't projected on, so their neighbours' counts and shares take in part of that weight.", "These states are calculated without spin–orbit coupling, which would split Ir 5d.", "The remaining notes are on the crystal's structure and ground state.", "r²SCAN can give a metal moments that are too large, or that the real one lacks, and can choose the wrong order."], "structure": {"cell": {"a": 4.241, "b": 12.605, "c": 5.941}, "sites": [["Mn", "2a", 0, 0, 0], ["Ir", "2d", 0, 0, 0.5], ["Ir", "4i", 0, 0.3348, 0], ["Ir", "4j", 0, 0.3318, 0.5], ["Al", "4l", 0, 0.5, 0.2468], ["Al", "8n", 0, 0.1639, 0.2447]], "relaxed_in": "r²SCAN", "starting_structure": "a calculated one from the Alexandria database"}, "values": {"filled_shells": {"Mn 3d": {"electrons_per_atom": 6.1, "centre_eV": -1.79, "lower_mark_eV": -4.4, "upper_mark_eV": -0.5}, "Ir 5d": {"electrons_per_atom": 8.2, "centre_eV": -3.86, "lower_mark_eV": -6.5, "upper_mark_eV": -1.9}, "Al 3p": {"electrons_per_atom": 2.2, "centre_eV": -5.16, "lower_mark_eV": -9.0, "upper_mark_eV": -1.7}}, "states_at_the_fermi_level_per_eV_per_atom": 0.19, "mean_states_per_eV_per_atom_in_ranges_from_the_fermi_level": {"−1.5 to 0 eV": 0.36, "−0.3 to 0 eV": 0.2, "0 to 0.3 eV": 0.18, "0 to 1.5 eV": 0.4}, "shares_at_the_fermi_level_percent": {"Ir 5d": 35, "Mn 3d": 35, "Al 3p": 17, "the rest": 13}, "states_at_the_fermi_level_per_eV_per_atom_of_its_element": {"Mn 3d": 0.77, "Ir 5d": 0.16, "Al 3p": 0.064}}, "ground_state": {"method": "r²SCAN", "program": "our DFT code", "energy_above_hull_meV_per_atom": 41, "magnetic_order": "antiferromagnetic"}, "notes_on_the_results": {"notes": ["Within 1.5 eV of the Fermi level the density of states, per eV and atom and averaged over about 0.1 eV, is highest (0.68) at −1.35 eV. Within 1.5 eV of the Fermi level it is lowest (0.17) at +0.15 eV."]}, "run_times": {"this_property": ["Our DFT code, r²SCAN single point with density of states (24 atoms, 9×9×9 k-mesh, 16×16×16 k-mesh for the density of states, spin-polarised): 4.2 min on 16 vCPUs (AMD EPYC)."]}}